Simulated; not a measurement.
{"formula": "HfAgGa", "space_group": "P-6m2", "property": "plasma frequency and Fermi velocity", "method": {"name": "r²SCAN", "program": "The DFT code and BoltzTraP2 26.3.1", "known_error": "In our tests on 28 metals, its plasma frequencies missed the measured ones by 13% in the median and were mostly too high, most of all in the magnets Fe and FeSn, at 1.7 and 2.6 times the measured."}, "notes": ["BoltzTraP2 interpolated the bands from 297 irreducible k-points. The sums over the Fermi surface are at 300 K, without spin–orbit coupling. The plasma frequency is Drude's, unscreened. All electrons are taken to have one mean free path λ, which isn't calculated. Correlations that make electrons heavier are left out."], "caution": "The crystal's structure or ground state is in some doubt; see the notes after the results.", "values": {"plasma_frequency_eV": 4.46, "rms_fermi_velocity_1e5_m_per_s": 5.32, "resistivity_times_mean_free_path_1e-16_ohm_m2": 13.9, "lowest_plasma_frequency_eV": 3.74, "highest_plasma_frequency_eV": 5.64, "resistivity_times_mean_free_path_along_best_axis_1e-16_ohm_m2": 9.22, "resistivity_times_mean_free_path_along_worst_axis_1e-16_ohm_m2": 18.7}, "structure": {"cell": {"a": 4.474, "c": 3.084}, "sites": [["Hf", "1a", 0, 0, 0], ["Ag", "1d", "1/3", "2/3", 0.5], ["Ga", "1f", "2/3", "1/3", 0.5]], "relaxed_in": "r²SCAN", "starting_structure": "a calculated one from the Alexandria database"}, "ground_state": {"method": "r²SCAN", "program": "dft", "energy_above_hull_meV_per_atom": 139, "magnetic_order": "none"}, "notes_on_the_results": {"notes": ["The plasma frequency is 3.74 eV in the ab plane and 5.64 along c, with a root mean square of 4.46. On their own k-mesh, these sums have 0.48 states per eV and atom at the Fermi level.", "The resistivity times λ is 18.7 × 10⁻¹⁶ Ω m² in the ab plane and 9.22 along c, with a harmonic mean of 13.9.", "The remaining notes are on the crystal's structure and ground state.", "Learned potentials relaxed some other structures of this formula and put them higher, and DFT didn't calculate them, so one may still be lower."]}, "run_times": {"this_property": ["r²SCAN single point with band energies, 3 runs (3 atoms, 1,053 k-points): from 12 s (bands at 297 k-points) to 25 s (bands at 320 k-points) on 4 vCPUs (Intel Xeon), summing to 53 s.", "BoltzTraP2, band interpolation and Boltzmann transport, 2 runs (3 atoms, 3 bands): 9 s (128 irreducible k-points) and 11 s (297 irreducible k-points) on 4 vCPUs (Intel Xeon).", "Together these used 4.9 vCPU-minutes."]}}